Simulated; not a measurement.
{"formula": "CuCr4TiSe8", "space_group": "F-43m", "property": "magnetic ground state among collinear orders", "method": {"name": "r²SCAN", "program": "dft", "known_error": "On metals of V to Ni other than oxides and halides in our tests, it told rightly whether a magnet has a net moment or is an antiferromagnet in 82 of 96, made strong magnets' net moments 14% too large on average, and gave moments to 13 of 22 that have no magnetic order. Its competing phases and elements may have used one too. Put on one zero, their energies agreed within 0.13 meV per atom in nine of ten, but about one magnetic run in fifty ended in another state."}, "notes": ["The moments are spins alone, and a site's is that within a sphere whose radius is about 0.4 of its atom's shortest bond.", "A label such as Se1 counts that element's sites, in the structure's order.", "The polarisation is averaged over about 0.1 eV.", "Without a U, r²SCAN can turn an insulating sulfide or selenide with moments into a metal, as r²SCAN did GaV₄S₈ in our tests, though most such metals had no gap in HSE06 either.", "r²SCAN can give a metal moments that are too large, or that the real one lacks, and can choose the wrong order."], "caution": "Some of these results are doubtful; see the notes after them.", "values": {"magnetic_order": "ferromagnetic", "kind_of_order_is_decided_in_this_method": true, "net_moment_μB_per_formula_unit": 13.0, "magnetisation_T": 0.52, "site_moments_μB": {"Cu": -0.11, "Cr": 3.0, "Ti": 0.89, "Se1": -0.11, "Se2": -0.14}, "spin_polarisation_at_fermi_level_percent": 100, "whole_band_gap_of_the_insulating_spin_eV": 1.6, "list_of_orders": [{"order": "parallel spins", "energy_meV_per_magnetic_atom": 0}, {"order": "spins opposed in none of the Cr–Cr pairs at 3.63 Å, 2/3 at 3.83 Å and 1/3 of the Cr–Ti pairs at 4.39 Å", "energy_meV_per_magnetic_atom": 14.2}, {"order": "spins opposed in none of the Cr–Cr pairs at 3.63 Å, 2/3 at 3.83 Å and 2/3 of the Cr–Ti pairs at 4.39 Å (0.7 μB on Ti)", "energy_meV_per_magnetic_atom": 27}]}, "structure": {"cell": {"a": 10.553}, "sites": [["Cu", "4a", 0, 0, 0], ["Cr", "16e", 0.6283, 0.6283, 0.6283], ["Ti", "4c", 0.25, 0.25, 0.25], ["Se", "16e", 0.384, 0.384, 0.384], ["Se", "16e", 0.867, 0.867, 0.867]], "relaxed_in": "r²SCAN", "starting_structure": "a calculated one from the Open Quantum Materials Database"}, "ground_state": {"method": "r²SCAN", "program": "dft", "energy_above_hull_meV_per_atom": 33}, "notes_on_the_results": {"notes": ["By their coarse meshes of k-points, the list's energies can be several meV off.", "This is the lowest state found from ten collinear starts. The list's distances and energies, per Cr or Ti atom, are from rougher runs with fewer k-points, on the structure relaxed from parallel spins. With the two compared states relaxed and with the full k-points, the best other state lies 13.1 meV per Cr or Ti atom higher. The list leaves out further states, from +42 up.", "The Ti ions lie on a symmetry axis and, by a rough count from the net moment, may have their d level partly filled, and no run started from a Jahn–Teller distortion that alternates from ion to ion. So r²SCAN could have missed a gap that needs such a distortion, or an order of the orbitals or charges.", "The ground state's Fermi level lies about 0.3 eV above a gap of about 0.4 eV, with 1 electron between them for every 14 atoms. It is a half-metal, with its gap in the minority spin."]}}